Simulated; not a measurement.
{"material": "amorphous SiO₂/largely crystalline HfO₂ with an oxide layer of 75% Pb and 25% Ta", "family": "dipole layers between amorphous silica and largely crystalline hafnia", "design": {"dopant": "Pb", "codopant": "Ta", "share": 25}, "added_cations_1e14_per_cm2": {"Pb": 5.44, "Ta": 1.81}, "method": "Learned potentials made this structure. NEP89 quenched the two films, and PET-MAD relaxed them, and then, with every mass set to 25 u, melted the middle of the stack at 5000 K, held it at 3200 K for 4.5 ps, cooled it to 1400 K in 9 ps and then to 100 K, and relaxed it. r²SCAN at 500 eV (PAW, Γ point, dipole correction) then relaxed it for up to 12 steps, towards 0.12 eV/Å. Atoms tagged 0 stayed where the potentials put them, and those tagged 2 moved as one body. The undoped stacks' and crystalline oxides' values were calculated beforehand in the DFT code, with the same PAW files. A threshold shift is the vacuum step of a blank, which is the same stack with a layer of HfO₂, less this stack's.", "check_against_measurements": "This method missed its check: for six elements, differences between mean shifts were 0.32 V off, where 0.25 was allowed and predicting no change gives 0.44. That supports a large change's direction, and not its size. The other quantities are unchecked. No measured shift was compared for Pb.", "limits": "There is no silicon channel, gate metal or fixed charge, and the layer was put at the interface by hand. The potentials have no explicit long-range electrostatics. PET-MAD's energies favour large dipoles more than r²SCAN's do, so it probably exaggerates differences between layers. The slab's free faces can set its gap. The melt's height is fixed by an assumed volume for each oxide, which the added thickness mostly repeats.", "note": "This is one small glass. Its step scatters from glass to glass by 0.6 to 1.2 V, depending on the layer, so only the mean of many is a prediction. A state's shares are as the DFT code divides it among the atoms, and another division would give other shares.", "zero_of_the_shifts": "The blank only adds HfO₂ to HfO₂, which should shift nothing, yet its vacuum step lies 0.26 ± 0.05 V from that of the stack with no layer, for an unknown cause. So the zero of these shifts is unsure by about that much, and those from the blank were mostly more negative than the measured ones.", "threshold_shift_of_all_cells_V": {"mean": -0.718, "standard_error": 0.073, "cells": 128, "mean_from_the_stack_with_no_layer": -0.453}, "r2SCAN": {"vacuum_step_hafnia_less_silica_eV": 0.192, "slab_gap_eV": 3.325, "highest_filled_state_shares": {"O": 0.91, "Si": 0.0, "Hf": 0.04, "Pb": 0.05, "Ta": 0.0}, "lowest_empty_state_shares": {"O": 0.43, "Si": 0.04, "Hf": 0.0, "Pb": 0.53, "Ta": 0.0}, "threshold_shift_V": -1.685, "largest_force_left_eV_per_angstrom": 0.078, "dopants": {"Pb": {"effective_coordination_number": 3.66, "oxygen_bond_angstrom": 2.348, "share_of_its_oxygens_on_Si": 0.14, "share_of_its_oxygens_on_Hf": 0.76}, "Ta": {"effective_coordination_number": 4.58, "oxygen_bond_angstrom": 1.907, "share_of_its_oxygens_on_Si": 0.2, "share_of_its_oxygens_on_Hf": 0.6}}, "Si_O_Si_bridges": 45, "oxygens_on_one_Si": 6, "O_O_bonds": 0}, "HSE06_on_that_structure": {"vacuum_step_hafnia_less_silica_eV": 0.149, "slab_gap_eV": 4.163}, "structure_from_the_learned_potentials": {"cell_angstrom": [10.5, 10.5, 30.0], "elements": "O Si Si O O Si Si O O Si O O Si O O O O O Si O O O O O O O O O Si O O Si O O O Si Si O O O Si O O O Si O O Si O O Si Si Si O Si O O O O Si O O Si Si Si O Si Si O O O O Hf Hf O Hf Hf O O O Hf Hf O O O O O O O O O O Hf O O O Hf Hf Hf O O O O O O Hf O Hf O O O O O O O O O Hf Hf Hf O O O Hf O O O Hf O O Hf Hf Hf O O Hf O O Hf O O Hf O Hf Pb Pb Pb O Ta Pb Ta O Pb O O Pb O O O O O O O", "tags": "1000101111101001001100001010101011101111000010000101110001101010001001101211121122121222121222211212211122211212112222212111111212112122221111221111111111111111111", "positions_angstrom": [[0.156, 10.5, 10.305], [2.773, 7.508, 6.252], [5.548, 6.995, 7.056], [3.584, 1.217, 7.997], [2.652, 2.236, 10.219], [3.217, 6.475, 8.762], [9.945, 4.662, 10.665], [2.32, 4.317, 11.933], [4.09, 10.421, 10.462], [4.768, 10.176, 11.973], [7.674, 2.662, 9.306], [2.497, 7.604, 7.851], [1.672, 2.922, 11.292], [8.548, 8.969, 6.094], [0.393, 4.509, 6.83], [0.863, 9.812, 13.039], [6.854, 7.806, 7.568], [10.115, 5.268, 9.193], [3.822, 1.305, 9.615], [4.433, 8.643, 12.368], [9.142, 8.653, 8.664], [6.147, 5.694, 6.294], [2.276, 0.732, 5.864], [8.913, 0.657, 7.631], [0.052, 5.847, 11.511], [10.33, 0.14, 5.487], [1.135, 1.702, 12.25], [8.212, 4.478, 7.538], [0.221, 0.336, 11.958], [4.796, 1.503, 5.714], [8.398, 2.507, 15.05], [2.027, 4.667, 6.784], [3.127, 6.389, 10.356], [0.284, 3.312, 10.573], [5.2, 2.065, 9.932], [0.05, 9.358, 9.084], [6.139, 3.266, 9.505], [4.322, 0.79, 12.99], [9.112, 0.537, 12.307], [1.764, 7.2, 12.329], [6.69, 4.342, 6.995], [7.545, 0.778, 5.37], [4.416, 7.71, 6.1], [2.776, 3.269, 6.374], [7.674, 0.692, 11.596], [5.593, 3.934, 8.137], [2.401, 5.958, 5.816], [9.656, 5.201, 7.646], [9.346, 6.672, 7.035], [7.166, 2.172, 11.954], [8.824, 0.057, 6.099], [2.759, 5.952, 11.878], [0.377, 7.449, 11.445], [0.714, 8.088, 9.963], [1.202, 10.078, 6.192], [2.55, 5.073, 8.272], [4.798, 6.534, 8.416], [8.562, 4.408, 11.441], [4.042, 6.097, 12.858], [6.364, 1.635, 6.128], [6.154, 4.302, 10.75], [6.475, 1.238, 7.71], [7.164, 3.791, 11.928], [3.366, 1.736, 6.481], [7.773, 1.135, 8.693], [0.888, 9.844, 7.782], [4.993, 7.38, 13.259], [8.456, 7.984, 7.36], [6.737, 3.186, 5.882], [6.547, 7.138, 12.931], [7.812, 0.239, 10.015], [1.851, 8.677, 5.598], [5.294, 3.214, 17.782], [4.522, 2.224, 24.204], [8.094, 9.066, 19.328], [7.981, 7.694, 20.651], [0.939, 9.243, 20.272], [2.771, 1.075, 24.628], [4.155, 9.53, 18.476], [6.486, 10.132, 11.994], [2.769, 10.141, 23.1], [6.274, 10.139, 23.099], [9.844, 4.727, 20.906], [4.522, 3.476, 22.622], [10.188, 7.51, 20.674], [6.274, 8.767, 24.569], [9.772, 8.766, 24.58], [8.033, 8.728, 22.617], [4.847, 7.694, 14.845], [2.769, 6.328, 24.629], [6.191, 10.103, 20.906], [4.522, 0.752, 22.813], [9.769, 4.886, 23.105], [8.021, 6.004, 22.809], [6.273, 1.074, 24.627], [7.252, 4.01, 18.342], [4.478, 8.945, 20.412], [4.521, 7.474, 24.201], [0.921, 5.9, 20.33], [1.013, 8.728, 22.617], [8.024, 3.478, 22.62], [3.139, 7.357, 20.16], [9.991, 10.371, 20.951], [8.1, 0.364, 17.603], [1.021, 0.755, 22.811], [2.768, 4.887, 23.107], [4.52, 6.001, 22.814], [9.244, 9.142, 17.538], [6.237, 4.751, 21.017], [6.273, 3.516, 24.575], [5.83, 4.799, 16.375], [8.024, 0.755, 22.808], [5.681, 7.378, 17.552], [8.289, 5.171, 15.888], [1.02, 3.477, 22.625], [2.767, 8.767, 24.568], [6.271, 6.326, 24.627], [8.024, 2.222, 24.202], [6.271, 4.888, 23.104], [7.953, 4.128, 20.224], [4.522, 8.726, 22.617], [5.868, 1.711, 18.948], [2.652, 4.951, 20.999], [7.367, 0.643, 19.516], [2.69, 8.34, 16.465], [8.509, 2.171, 20.097], [0.941, 5.665, 18.459], [8.023, 7.474, 24.2], [1.459, 0.513, 19.013], [9.767, 3.514, 24.578], [7.159, 5.98, 17.495], [2.867, 0.434, 17.669], [1.018, 7.475, 24.201], [2.083, 0.336, 15.807], [9.768, 6.322, 24.629], [9.772, 10.136, 23.102], [9.771, 1.071, 24.63], [1.019, 6.003, 22.813], [4.446, 5.748, 20.41], [4.522, 4.788, 18.751], [5.872, 7.382, 20.565], [1.122, 9.232, 14.972], [2.771, 3.517, 24.58], [1.02, 2.221, 24.207], [7.35, 0.533, 15.441], [7.472, 7.784, 11.084], [8.962, 7.057, 14.619], [5.908, 2.388, 15.852], [4.563, 8.53, 16.553], [0.405, 2.035, 20.491], [7.136, 3.818, 15.187], [9.508, 8.112, 12.002], [3.612, 1.881, 14.752], [9.876, 9.689, 15.676], [2.776, 9.916, 21.006], [1.972, 6.0, 16.557], [3.524, 2.244, 17.445], [8.042, 6.14, 19.396], [0.427, 8.731, 18.407], [4.852, 10.286, 16.086], [8.314, 7.57, 16.811], [0.632, 7.272, 15.212], [6.723, 4.284, 13.386]]}, "structure_after_r2SCAN": {"cell_angstrom": [10.5, 10.5, 30.0], "elements": "O Si Si O O Si Si O O Si O O Si O O O O O Si O O O O O O O O O Si O O Si O O O Si Si O O O Si O O O Si O O Si O O Si Si Si O Si O O O O Si O O Si Si Si O Si Si O O O O Hf Hf O Hf Hf O O O Hf Hf O O O O O O O O O O Hf O O O Hf Hf Hf O O O O O O Hf O Hf O O O O O O O O O Hf Hf Hf O O O Hf O O O Hf O O Hf Hf Hf O O Hf O O Hf O O Hf O Hf Pb Pb Pb O Ta Pb Ta O Pb O O Pb O O O O O O O", "tags": "1000101111101001001100001010101011101111000010000101110001101010001001101211121122121222121222211212211122211212112222212111111212112122221111221111111111111111111", "positions_angstrom": [[0.118, 10.526, 10.264], [2.773, 7.508, 6.252], [5.548, 6.995, 7.056], [3.584, 1.217, 7.997], [2.662, 2.223, 10.223], [3.217, 6.475, 8.762], [9.948, 4.643, 10.661], [2.304, 4.314, 11.912], [4.099, 10.378, 10.338], [4.719, 10.159, 11.873], [7.688, 2.661, 9.289], [2.497, 7.604, 7.851], [1.668, 2.917, 11.278], [8.548, 8.969, 6.094], [0.393, 4.509, 6.83], [0.769, 9.786, 12.961], [6.854, 7.806, 7.568], [10.115, 5.268, 9.193], [3.828, 1.305, 9.604], [4.363, 8.626, 12.219], [9.142, 8.653, 8.664], [6.147, 5.694, 6.294], [2.276, 0.732, 5.864], [8.913, 0.657, 7.631], [0.065, 5.825, 11.497], [10.33, 0.14, 5.487], [1.094, 1.701, 12.221], [8.212, 4.478, 7.538], [0.168, 0.354, 11.912], [4.796, 1.503, 5.714], [8.206, 2.826, 15.13], [2.027, 4.667, 6.784], [3.115, 6.387, 10.354], [0.298, 3.303, 10.521], [5.207, 2.062, 9.926], [0.05, 9.358, 9.084], [6.148, 3.257, 9.493], [4.243, 0.812, 12.818], [9.066, 0.554, 12.269], [1.718, 7.219, 12.312], [6.69, 4.342, 6.995], [7.545, 0.778, 5.37], [4.416, 7.71, 6.1], [2.776, 3.269, 6.374], [7.615, 0.693, 11.587], [5.593, 3.934, 8.137], [2.401, 5.958, 5.816], [9.656, 5.201, 7.646], [9.346, 6.672, 7.035], [7.114, 2.178, 11.954], [8.824, 0.057, 6.099], [2.706, 5.961, 11.876], [0.331, 7.439, 11.427], [0.718, 8.1, 9.958], [1.202, 10.078, 6.192], [2.55, 5.073, 8.272], [4.798, 6.534, 8.416], [8.573, 4.36, 11.436], [3.957, 6.12, 12.89], [6.364, 1.635, 6.128], [6.177, 4.321, 10.7], [6.475, 1.238, 7.71], [7.146, 3.801, 11.906], [3.366, 1.736, 6.481], [7.773, 1.135, 8.693], [0.888, 9.844, 7.782], [4.904, 7.427, 13.198], [8.456, 7.984, 7.36], [6.737, 3.186, 5.882], [6.433, 7.118, 12.803], [7.77, 0.238, 10.004], [1.851, 8.677, 5.598], [4.871, 3.548, 17.59], [3.971, 2.663, 23.971], [7.586, 9.416, 19.124], [7.429, 8.082, 20.479], [0.392, 9.679, 20.135], [2.22, 1.514, 24.395], [3.608, 9.838, 18.203], [6.436, 10.117, 11.952], [2.218, 10.58, 22.868], [5.723, 10.578, 22.866], [9.335, 5.164, 20.688], [3.97, 3.916, 22.389], [9.62, 7.931, 20.486], [5.723, 9.206, 24.336], [9.221, 9.205, 24.347], [7.482, 9.168, 22.384], [4.805, 7.902, 14.738], [2.218, 6.767, 24.396], [5.671, 10.48, 20.675], [3.971, 1.191, 22.58], [9.218, 5.325, 22.872], [7.47, 6.443, 22.576], [5.722, 1.514, 24.394], [6.799, 4.364, 18.164], [3.951, 9.306, 20.205], [3.97, 7.913, 23.968], [0.417, 6.357, 20.091], [0.462, 9.167, 22.384], [7.473, 3.918, 22.387], [2.585, 7.739, 19.967], [9.383, 10.794, 20.721], [7.83, 0.752, 17.473], [0.47, 1.194, 22.579], [2.217, 5.326, 22.874], [3.969, 6.44, 22.581], [8.858, 9.472, 17.428], [5.686, 5.141, 20.791], [5.722, 3.955, 24.342], [5.461, 5.107, 16.176], [7.473, 1.194, 22.576], [5.212, 7.708, 17.473], [7.95, 5.554, 15.799], [0.469, 3.916, 22.392], [2.216, 9.206, 24.336], [5.72, 6.765, 24.394], [7.473, 2.661, 23.969], [5.72, 5.327, 22.871], [7.442, 4.529, 20.068], [3.972, 9.166, 22.384], [5.485, 2.027, 18.718], [2.103, 5.347, 20.766], [6.982, 0.999, 19.365], [2.407, 8.288, 16.077], [8.039, 2.595, 19.92], [0.438, 5.989, 18.244], [7.472, 7.913, 23.967], [0.828, 0.942, 18.85], [9.216, 3.953, 24.346], [6.71, 6.336, 17.34], [2.335, 0.822, 17.645], [0.467, 7.914, 23.968], [1.731, 0.391, 15.821], [9.217, 6.762, 24.396], [9.221, 10.575, 22.869], [9.22, 1.51, 24.397], [0.468, 6.442, 22.58], [3.909, 6.104, 20.173], [4.02, 5.123, 18.52], [5.315, 7.758, 20.378], [0.824, 9.287, 14.93], [2.22, 3.956, 24.347], [0.47, 2.66, 23.974], [7.131, 0.853, 15.328], [7.372, 7.769, 10.976], [8.513, 7.504, 14.542], [5.645, 2.668, 15.754], [4.185, 8.797, 16.356], [-0.107, 2.556, 20.287], [6.903, 4.103, 15.151], [9.411, 8.064, 11.881], [3.498, 1.796, 14.664], [9.548, 9.848, 15.538], [2.262, 10.346, 20.758], [1.486, 6.009, 16.344], [3.11, 2.56, 17.254], [7.509, 6.516, 19.241], [0.062, 9.041, 18.263], [4.589, 10.518, 15.782], [7.838, 7.958, 16.717], [0.194, 7.38, 15.1], [6.625, 4.377, 13.294]]}, "run_times": ["melt and quench of 2 cells with the learned potential PET-MAD, 64 runs (163 atoms): 2,686 to 6,185 s each on 4 vCPUs (AMD EPYC).", "r²SCAN relaxation, 128 runs (163 atoms): 104 to 767 s each on 16 vCPUs (AMD EPYC, Intel Xeon).", "HSE06 single point, 4 runs (163 atoms): 394 to 766 s each on 16 vCPUs (AMD EPYC, Intel Xeon)."]}